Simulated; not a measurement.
{"formula": "Hg3CdS4", "space_group": "I-42m", "property": "point defect", "of": {"defect": "S on Cd's site"}, "method": {"name": "r²SCAN+rVV10 supercell at one k-point, searched from several starting structures in PBEsol, corrected for its size, and set against HSE06's band edges", "program": "VASP 6.6.1, with our DFT code for the band edges and the permittivity, and pydefect 0.10.1 for the correction", "known_error": "This sort of defect wasn't checked systematically, but donors' levels deeper than 0.1 eV were 0.4 eV from measured ones on average, and anion vacancies' 0.6 eV; formation energies were 0.5 eV off for Schottky and Frenkel pairs, nearly all in halides, and a like calculation of neutral oxygen vacancies was 0.8 eV off."}, "notes": ["The remaining notes are on the crystal's structure and ground state.", "The ground state's two gaps alone don't show whether spin–orbit coupling has inverted the bands."], "caution": "Some of these results are doubtful; see the notes after them.", "structure": {"cell": {"a": 5.883, "c": 11.767}, "sites": [["Hg", "2a", 0, 0, 0], ["Hg", "4d", 0, 0.5, 0.25], ["Cd", "2b", 0, 0, 0.5], ["S", "8i", 0.2484, 0.2484, 0.3758]], "relaxed_in": "r²SCAN+rVV10", "starting_structure": "a calculated one from the Alexandria database"}, "values": {"host_band_gap_eV": 0.82, "stable_charges": [2, 1, 0], "further_charges_may_be_stable": true, "transition_levels": [{"charges": "+2/+1", "above_valence_band_eV": 0.2, "below_conduction_band_eV": 0.62}, {"charges": "+1/0", "above_valence_band_eV": 0.62, "below_conduction_band_eV": 0.2}], "formation_energy_with_fermi_level_at_valence_band_top_eV": {"+4": 0.99, "+3": 0.77, "+2": 0.75, "+1": 0.95, "0": 1.57}, "formation_energy_with_fermi_level_in_mid_gap_eV": 1.36, "growth_for_these_energies": {"favours_the_defect": "most", "chemical_potentials_from_elements_at_0_K_eV": {"S": 0.0, "Cd": -1.57}, "in_equilibrium_with": ["the phases into which the crystal would decompose, in its place", "elemental S", "solid HgS from the Materials Project"]}, "opposite_growth": {"chemical_potentials_from_elements_at_0_K_eV": {"S": -0.48, "Cd": -1.09}, "in_equilibrium_with": ["the phases into which the crystal would decompose, in its place", "elemental Hg", "solid CdS from the Materials Project"], "adds_to_formation_energy_eV": 0.97}, "unpaired_electrons": {"+2": 0, "+1": 1, "0": 0}, "capture_of_a_carrier": {"charge_before": 0, "captures": "hole", "zero_phonon_line_eV": 0.62, "relaxation_energy_eV": 0.47, "mean_phonon_energy_meV": 16, "huang_rhys_factor": null, "classical_barrier_to_nonradiative_capture_eV": 0.01, "emission_peak_if_radiative_eV": null, "emission_width_at_300_K_eV": null}}, "ground_state": {"method": "r²SCAN+rVV10", "program": "our DFT code", "energy_above_hull_meV_per_atom": 35, "magnetic_order": "none"}, "notes_on_the_results": {"notes": ["Charges from +4 to 0 were calculated, in a supercell of 48 atoms whose images lie 11.0 Å apart. There, at one mean-value k-point, away from Γ, VASP relaxed 15 defect structures with PBEsol, and then, with r²SCAN+rVV10, the best at each charge that the defect held. A relaxation stops, often at its first step in the second functional, once it is predicted to gain under 4 meV more in the first or 8 meV in the second, and that gain is counted. One that runs out of steps may have up to 50 meV left. The size correction (after Kumagai and Oba) uses a static permittivity of 18.3 to 18.4 by axis, from our DFT code's perturbation theory with r²SCAN. That functional gives this crystal a direct gap of only 0.24 eV, so the permittivity is a rough one, from a coarse k-mesh that avoids the points of high symmetry.", "Aligned by the mean electrostatic potential, HSE06's valence-band top lies 0.33 eV below r²SCAN+rVV10's, and its conduction-band bottom 0.30 eV above r²SCAN+rVV10's, whose gap is 0.19 eV with the supercell's settings. These values leave out spin–orbit coupling, which narrows the ground state's gap by 0.05 eV. Unless it is said below, a deep level stays put while those edges move, so its depth changes by that edge's shift.", "At a charge of +2, it has 2 S at 1.97 to 2.07 Å, where Cd had 4 S at 2.53 Å (of which 2 S are now 2.77 Å away), and lies 0.3 Å off the site. At a charge of +1, with one unpaired electron and 38% of the atoms' spin on one S, it has 2 S at 2.00 to 2.04 Å, where Cd had 4 S at 2.53 Å (of which 2 S are now 2.96 to 2.99 Å away), and lies 0.9 Å off the site, and one S atom has moved 0.8 Å off its site. At a charge of 0, it has 2 S at 2.06 to 2.11 Å, where Cd had 4 S at 2.53 Å (of which 2 S are now 2.89 to 3.21 Å away), and lies 1.1 Å off the site, and 2 S atoms have moved 0.6 to 0.7 Å off their sites.", "At a charge of +4 it or the atoms near it can rearrange, but the best such structure that was found misses being stable by 0.24 eV where it comes nearest: it has 4 S at 2.00 to 2.15 Å, where Cd had 4 S at 2.53 Å.", "These energies put the crystal 35 meV per atom above its competing phases of other formulas, so it is taken as level with them, which narrows the chemical potentials' range or fixes them.", "At a charge of 0 the defect can capture a hole from the valence-band top, which frees 0.62 eV. The atoms then move, by 12.3 amu^½ Å in mass-weighted distance, and give 0.47 eV to phonons, so the emission peaks at 0.15 eV. Of that relaxation, 0.11 eV is the correction for the cell's size, mostly for the ions' polarisation beyond it. The motion and its forces are only those within the cell. By the forces that set off that motion, the phonons' mean energy is 16 meV, and so the Huang–Rhys factor is 29. That makes the band 0.21 eV wide at half its height in the cold, and 0.37 eV at 300 K. The two states' parabolas cross 0.01 eV up, which is the classical barrier to capture without light. Any error in HSE06's gap passes into these energies. Stiff modes rule the phonons' mean energy, and far softer ones the atoms' motion, so that Huang–Rhys factor can't be trusted. By these energies so much of what the capture frees goes to phonons that it would hardly give light, so its peak and width are only for information. In our tests in GaN, this method's emission peaks were 0.15 to 0.9 eV too low.", "No run was made at a negative charge, since the search stops where PBEsol shows no level of the defect's own for more electrons, so such a state isn't ruled out. That near the valence-band top, and at so high a charge, (+2/+1) may not lie in the gap at all, given the error of the correction for the cell's size.", "At a charge of +3, where it isn't stable, the last carriers may be the band's own, which only so small a cell holds near the defect. The level (+2/+1) lies inside r²SCAN's own valence band, and would leave the gap if it moved with that edge to HSE06's. Places off the site weren't searched at a charge of +4, and so small an ion may lie lower at one. Only the nearest neighbours are listed, so longer bonds may be left out.", "The remaining notes are on the crystal's structure and ground state.", "In r²SCAN+rVV10, a gap as narrow as this crystal's is often half the real one, or less."]}, "run_times": {"this_property": ["Our DFT code, r²SCAN single point, 2 runs (8 atoms): 7 s (200 k-points) and 10 s (75 k-points) on 4 vCPUs.", "Our DFT code, r²SCAN single point with band energies, 3 runs (8 atoms): from 7 s (147 k-points, bands at 3 k-points) to 22 s (147 k-points, bands at 70 k-points) on 4 vCPUs, summing to 37 s.", "Our DFT code, HSE06 single point (8 atoms, 75 k-points): 35 s on 16 vCPUs (AMD EPYC).", "Our DFT code, HSE06 single point with band energies (8 atoms, 75 k-points, bands at 3 k-points): 58 s on 16 vCPUs (AMD EPYC).", "Our DFT code, r²SCAN DFPT permittivity and Born charges with their ground state (8 atoms, 75 k-points): 9.1 min on 4 vCPUs (AMD EPYC).", "Our DFT code, r²SCAN DFPT Γ-point phonons with their ground state (8 atoms, 75 k-points): 7.1 min on 16 vCPUs (AMD EPYC).", "pydefect, finite-size charge corrections, 17 runs: 2 to 3 s each on 4 vCPUs, summing to 35 s.", "Its runs, timed or not, include those on the perfect crystal, and any on an element, but not those behind its hull of competing phases."]}}